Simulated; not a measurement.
{"formula": "LiAlO2", "space_group": "R-3m", "property": "infrared spectrum", "method": {"name": "r²SCAN, from the harmonic vibrations at Γ and the Born charges", "program": "dft", "known_error": "In our tests of r²SCAN on 200 measured infrared and Raman lines of 41 crystals, half of the frequencies were within 1.6% and nine in ten within 7%, soft ones worst, but no intensity was compared with a measurement."}, "notes": ["By symmetry, the optical modes are A1g + Eg, seen in Raman spectra alone; and 2A2u + 2Eu, seen in infrared spectra alone.", "Only a few kinds of bond are examined in naming a mode's motion, so it may also stretch others.", "The lines are at their harmonic, transverse frequencies. Stability away from Γ wasn't calculated. Intensities are areas, averaged over directions and for a mole of the formula as it's written. A relative one has the largest as 100, and is null where symmetry forbids the line. Brackets give the direction of the field that is absorbed. Only the main shares of the kinetic energy are given.", "The remaining notes are on the crystal's structure and ground state.", "The measured crystal that matches it was made under high pressure, and may be only metastable at normal pressure.", "The gap in r²SCAN is typically 20 to 30% too narrow, by our tests."], "structure": {"cell": {"a": 2.797, "c": 14.162}, "sites": [["Li", "3a", 0, 0, 0], ["Al", "3b", 0, 0, 0.5], ["O", "6c", 0, 0, 0.2385]], "relaxed_in": "r²SCAN", "starting_structure": "a measured one from the Crystallography Open Database"}, "values": {"infrared_active_lines": 4, "strongest_line_cm-1": 475, "its_intensity_km_per_mol": 1681, "total_intensity_km_per_mol": 2713, "highest_polar_longitudinal_frequency_cm-1": 856, "lines": [{"frequency_cm-1": 258, "symmetry": "Eu (⊥ c)", "relative_intensity": 15, "raman_active": false, "kinetic_energy": "Li 89%"}, {"frequency_cm-1": 406, "symmetry": "A2u (∥ c)", "relative_intensity": 40, "raman_active": false, "kinetic_energy": "Li 65%, O 31%"}, {"frequency_cm-1": 427, "symmetry": "Eg", "relative_intensity": null, "raman_active": true, "kinetic_energy": "O 100%"}, {"frequency_cm-1": 475, "symmetry": "Eu (⊥ c)", "relative_intensity": 100, "raman_active": false, "kinetic_energy": "Al 52%, O 47%", "motion": "stretches Al–O"}, {"frequency_cm-1": 656, "symmetry": "A1g", "relative_intensity": null, "raman_active": true, "kinetic_energy": "O 100%"}, {"frequency_cm-1": 733, "symmetry": "A2u (∥ c)", "relative_intensity": 7, "raman_active": false, "kinetic_energy": "Al 55%, Li 25%, O 20%", "motion": "stretches Al–O"}]}, "ground_state": {"method": "r²SCAN", "program": "dft", "energy_above_hull_meV_per_atom": 0, "magnetic_order": "none"}, "notes_on_the_results": {"notes": ["The Born charges, as means over directions and each element's atoms, are 1.11 for Li, 2.73 for Al and −1.92 for O."]}, "run_times": {"this_property": ["r²SCAN DFPT Γ-point phonons, permittivity and Born charges with their ground state (4 atoms, 256 k-points, further k-points of its own for the field's response): 18 s on 4 vCPUs (Intel Xeon)."]}}